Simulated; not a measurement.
{"formula": "C20H11NO2", "space_group": "C2/c", "property": "Bader charges", "method": {"name": "r²SCAN+rVV10, with Bader's analysis of the density", "program": "our DFT code", "known_error": "In our tests on over 100 crystals, our DFT code's and VASP's mean charges of an element differed by 0.01 e in the median, and by about 0.3 e at most, in perchlorates, where our DFT code's match a calculation with all the electrons."}, "notes": ["Sites are numbered by element in the order of the structure's list, and are given only where an element's atoms differ by 0.05 e or more.", "A Bader charge is not an oxidation state: in a salt it's usually smaller, and in an alloy it also counts how the atoms share the space.", "Our own script averages the atoms' charges, and gives any maximum of the density on a bond between two like atoms of a non-metal or metalloid to those atoms.", "The remaining notes are on the crystal's structure and ground state.", "In a crystal of molecules, the gap in r²SCAN+rVV10 was typically 35 to 45% narrower than by G₀W₀ in our tests."], "values": {"mean_charges_e": {"C": 0.14, "H": 0.08, "O": -1.19, "N": -1.35}, "charges_of_unlike_sites_e": {"C1": 0.0, "C2": 0.4, "C3": -0.01, "C4": 0.35, "C5": -0.01, "C6": -0.01, "C7": -0.03, "C8": -0.04, "C9": -0.03, "C10": -0.03, "C11": 1.02}, "mean_basin_volumes_Å3": {"C": 9.9, "H": 5.9, "O": 18.8, "N": 11.0}}, "structure": {"cell": {"a": 9.021, "b": 13.331, "c": 10.435, "beta": 90.28}, "sites": [["C", "4e", 0, 0.1322, 0.25], ["C", "4e", 0, 0.3432, 0.25], ["C", "8f", 0.0599, 0.4057, 0.8811], ["C", "8f", 0.0932, 0.4976, 0.3372], ["C", "8f", 0.1201, 0.185, 0.2984], ["C", "8f", 0.1212, 0.2895, 0.3014], ["C", "8f", 0.1505, 0.3597, 0.9708], ["C", "8f", 0.1919, 0.0034, 0.5219], ["C", "8f", 0.2174, 0.4477, 0.3886], ["C", "8f", 0.2234, 0.0924, 0.9805], ["C", "8f", 0.247, 0.3421, 0.3593], ["H", "4e", 0, 0.0509, 0.25], ["H", "8f", 0.0375, 0.3657, 0.6513], ["H", "8f", 0.0978, 0.0451, 0.4856], ["H", "8f", 0.1194, 0.2857, 1.0041], ["H", "8f", 0.1515, 0.1294, 0.9115], ["H", "8f", 0.2162, 0.1468, 0.337], ["O", "8f", 0.1359, 0.2, 0.612], ["N", "4e", 0, 0.4471, 0.25]], "relaxed_in": "r²SCAN+rVV10", "starting_structure": "a measured one from the Crystallography Open Database"}, "ground_state": {"method": "r²SCAN+rVV10", "program": "our DFT code", "energy_above_hull_meV_per_atom": 202, "magnetic_order": "none"}, "notes_on_the_results": {"notes": ["The remaining notes are on the crystal's structure and ground state.", "Its volume ends 6% smaller than in the measured structure from which it began. The calculation leaves out thermal and zero-point expansion."]}, "run_times": {"this_property": ["Our DFT code, r²SCAN+rVV10 single point with Bader charges (68 atoms, 63 k-points): 22 s on 16 vCPUs (AMD EPYC)."]}}